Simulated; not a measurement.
{"formula": "CaLaAgFeO6", "space_group": "P1", "property": "a calculation that gave no result", "of": {"calculation": "an absorption spectrum", "settings": {"gap": "HSE06", "wavelength": 589, "thickness": 500}}, "method": {"name": "an absorption spectrum, for the crystal as relaxed in r²SCAN+U (U = 2.5 eV on Fe)", "program": "dft"}, "notes": ["The remaining notes are on the crystal's structure and ground state.", "In our tests on oxides, the gap in r²SCAN with a U missed measured ones by 0.5 eV on average, and was about as often too wide as too narrow.", "r²SCAN+U can choose the wrong magnetic order, or give one to a crystal that really has none."], "structure": {"cell": {"a": 5.62, "b": 5.849, "c": 7.617, "alpha": 89.38, "beta": 89.75, "gamma": 84.58}, "sites": [["Ag", "1a", 0, 0, 0], ["Ag", "1a", 0.4977, 0.4968, 0.4977], ["Ca", "1a", -0.0001, 0.4351, 0.7455], ["Ca", "1a", 0.4824, 0.0615, 0.2452], ["La", "1a", 0.5152, 0.9401, 0.7489], ["La", "1a", 0.9996, 0.5528, 0.2451], ["Fe", "1a", 0.0013, 0.9976, 0.4976], ["Fe", "1a", 0.4992, 0.4911, 0.995], ["O", "1a", 0.0936, 0.0411, 0.7457], ["O", "1a", 0.159, 0.2483, 0.4442], ["O", "1a", 0.2375, 0.3345, 0.0345], ["O", "1a", 0.3096, 0.8008, 0.0491], ["O", "1a", 0.3129, 0.8077, 0.4487], ["O", "1a", 0.3936, 0.5335, 0.75], ["O", "1a", 0.5916, 0.4549, 0.2437], ["O", "1a", 0.6844, 0.1873, 0.9564], ["O", "1a", 0.6967, 0.1942, 0.5465], ["O", "1a", 0.762, 0.6459, 0.9516], ["O", "1a", 0.8534, 0.739, 0.5515], ["O", "1a", 0.8944, 0.9585, 0.2517]], "relaxed_in": "r²SCAN+U (U = 2.5 eV on Fe)", "starting_structure": "a calculated one from the Alexandria database"}, "ground_state": {"method": "r²SCAN+U", "program": "dft", "energy_above_hull_meV_per_atom": 77, "magnetic_order": "antiferromagnetic"}, "notes_on_the_results": {"notes": ["It was stopped before it finished."]}, "run_times": {"this_calculation": ["HSE06 single point with band energies (40 atoms, 16 k-points, bands at 5 k-points, spin-polarised): 3.0 min on 32 vCPUs (AMD EPYC).", "r²SCAN+U single point with independent-particle optics, unfinished (40 atoms, 210 k-points, 199 empty bands, spin-polarised): 5.0 h on 32 vCPUs (AMD EPYC).", "Together these used 162 vCPU-hours."]}}